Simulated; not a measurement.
{"formula": "Ba2CePaS6", "space_group": "P2_1/c", "property": "Bader charges", "method": {"name": "r²SCAN+rVV10, with Bader's analysis of the density", "program": "our DFT code", "known_error": "In our tests on over 100 crystals, our DFT code's and VASP's mean charges of an element differed by 0.01 e in the median, and by about 0.3 e at most, in perchlorates, where our DFT code's match a calculation with all the electrons."}, "notes": ["A Bader charge is not an oxidation state: in a salt it's usually smaller, and in an alloy it also counts how the atoms share the space.", "Our own script averages the atoms' charges, and gives any maximum of the density on a bond between two like atoms of a non-metal or metalloid to those atoms.", "The values leave out spin–orbit coupling.", "The remaining notes are on the crystal's structure and ground state.", "Few compounds of Pa have been made, so a missing competing phase is likelier than usual.", "r²SCAN leaves the 4f electron of trivalent Ce at the Fermi level, which can make an insulator a metal. A partly filled 4f shell has several states in r²SCAN, and a calculation can end in one that is up to 0.1 eV per atom above the lowest.", "The ground state's two gaps alone don't show whether spin–orbit coupling has inverted the bands.", "Beside the open 4f shell of trivalent Ce, Eu or Yb, the gap in r²SCAN+rVV10 usually opens at the 4f levels, and was 4 to 8 times too narrow in our tests on five oxides.", "With spin–orbit coupling a gap in r²SCAN+rVV10 is usually too narrow, unless the bands are inverted, so it needn't be nearer the real one than the gap without.", "r²SCAN+rVV10 can choose the wrong magnetic order, or give one to a crystal that really has none."], "caution": "The crystal's structure or ground state is in some doubt; see the notes after the results.", "values": {"mean_charges_e": {"Ba": 1.53, "Ce": 1.88, "Pa": 2.37, "S": -1.22}, "mean_basin_volumes_Å3": {"Ba": 27.6, "Ce": 20.1, "Pa": 18.4, "S": 32.2}}, "structure": {"cell": {"a": 7.24, "b": 7.593, "c": 12.701, "beta": 124.72}, "sites": [["Ba", "4e", 0.2691, 0.0671, 0.7496], ["Ce", "2a", 0, 0, 0], ["Pa", "2d", 0.5, 0, 0.5], ["S", "4e", 0.1609, 0.0279, 0.2586], ["S", "4e", 0.2548, 0.6908, 0.0494], ["S", "4e", 0.3651, 0.2089, 0.0526]], "relaxed_in": "r²SCAN+rVV10", "starting_structure": "a calculated one from the Alexandria database"}, "ground_state": {"method": "r²SCAN+rVV10", "program": "our DFT code", "energy_above_hull_meV_per_atom": 0, "magnetic_order": "ferromagnetic", "kind_of_order_is_decided_in_this_method": false}, "notes_on_the_results": {"notes": ["The remaining notes are on the crystal's structure and ground state.", "The magnetic order is undecided, since the lowest states are too close to rank with confidence. The spins lie 7.2 Å or more apart and hardly couple, so they would be paramagnetic at all but the lowest temperatures."]}, "run_times": {"this_property": ["Our DFT code, r²SCAN+rVV10 single point with Bader charges (20 atoms, 72 k-points, spin-polarised): 2.8 min on 16 vCPUs (Intel Xeon)."]}}